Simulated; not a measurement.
{"formula": "Cu2MgO4", "space_group": "R3m", "property": "Bader charges", "method": {"name": "r²SCAN, with Bader's analysis of the density", "program": "our DFT code", "known_error": "In our tests on over 100 crystals, our DFT code's and VASP's mean charges of an element differed by 0.01 e in the median, and by about 0.3 e at most, in perchlorates, where our DFT code's match a calculation with all the electrons."}, "notes": ["Sites are numbered by element in the order of the structure's list, and are given only where an element's atoms differ by 0.05 e or more.", "A Bader charge is not an oxidation state: in a salt it's usually smaller, and in an alloy it also counts how the atoms share the space.", "Our own script averages the atoms' charges, and gives any maximum of the density on a bond between two like atoms of a non-metal or metalloid to those atoms.", "Electrons between the atoms, as in an electride, count as an atom's unless the density has a maximum there.", "The remaining notes are on the crystal's structure and ground state.", "Without a U, r²SCAN can turn an insulating oxide or halide with moments into a metal.", "r²SCAN can give a metal moments that are too large, or that the real one lacks, and can choose the wrong order."], "caution": "The crystal's structure or ground state is in some doubt; see the notes after the results.", "structure": {"cell": {"a": 5.854, "c": 14.271}, "sites": [["Cu", "3a", 0, 0, 0], ["Cu", "9b", 0.165, 0.835, 0.4535], ["Mg", "3a", 0, 0, 0.2377], ["Mg", "3a", 0, 0, 0.6191], ["O", "3a", 0, 0, 0.3781], ["O", "3a", 0, 0, 0.864], ["O", "9b", 0.1559, 0.8441, 0.7108], ["O", "9b", 0.181, 0.819, 0.1957]], "relaxed_in": "r²SCAN", "starting_structure": "a calculated one from the Materials Project"}, "values": {"mean_charges_e": {"Cu": 1.4, "Mg": 1.75, "O": -1.14}, "charges_of_unlike_sites_e": {"Cu1": 1.25, "Cu2": 1.45, "O1": -1.09, "O2": -0.99, "O3": -1.1, "O4": -1.24}, "mean_basin_volumes_Å3": {"Cu": 8.3, "Mg": 4.7, "O": 12.3}}, "ground_state": {"method": "r²SCAN", "program": "our DFT code", "energy_above_hull_meV_per_atom": 74, "magnetic_order": "antiferromagnetic"}, "notes_on_the_results": {"notes": ["The remaining notes are on the crystal's structure and ground state.", "Another structure of this formula, one from the Materials Project in space group I4_1/a, lies 62 meV per atom below the crystal.", "In its magnetic order, a distortion strains the crystal by up to 1.5% and shifts atoms by up to 0.05 Å, which is averaged out in the structure that is given."]}, "run_times": {"this_property": ["Our DFT code, r²SCAN single point with Bader charges (28 atoms, 392 k-points, spin-polarised): 5.4 min on 16 vCPUs (AMD EPYC)."]}}